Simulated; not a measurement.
{"formula": "SrAu6In4", "space_group": "P-6", "property": "relaxed structure and formation energy", "method": {"name": "r²SCAN", "program": "dft", "known_error": "On alloys and other crystals with few anions or none in our tests, it missed measured formation enthalpies by 0.05 eV per atom and volumes by 1.5% on average. Its competing phases and elements may have used any of our builds. Put on one zero, their energies agreed within 0.13 meV per atom in nine of ten, but about one magnetic run in fifty ended in another state."}, "notes": ["A learned potential took the relaxation's first steps, and DFT finished it. No distortion of lower symmetry was looked for, except any that an order of spins or orbitals brings, so the crystal may be unstable against one.", "The values with spin–orbit coupling rest on a further run, with no atom moved. All the others leave it out.", "The hull is built from a list of measured and predicted phases of these elements, in the same method. Most of those were relaxed by a learned potential and then loosely by DFT, which in a few left the potential's cell as it was.", "In our tests the cohesive energies of 22 transition metals missed by 0.4 eV per atom on average, and a compound carries its elements' errors in proportion.", "The states at the Fermi level are averaged over about 0.1 eV.", "A label such as Au1 counts that element's sites, in the structure's order.", "The formation energy is relative to fcc Sr (ferromagnetic in r²SCAN, unlike the real metal; the moments lower that metal by about 8 meV per Sr atom), fcc Au and tetragonal In.", "Our list of phases has no other structure of this formula, so none was compared."], "structure": {"cell": {"a": 7.885, "c": 4.509}, "sites": [["Sr", "1a", 0, 0, 0], ["Au", "3j", 0.4711, 0.1013, 0], ["Au", "3k", 0.1292, 0.3914, 0.5], ["In", "1c", "1/3", "2/3", 0], ["In", "3k", 0.404, 0.2871, 0.5]], "relaxed_in": "r²SCAN", "before_relaxation": {"source": "a calculated one from the Alexandria database", "space_group": "P-6", "cell": {"a": 7.969, "c": 4.56}, "sites": [["Sr", "1a", 0, 0, 0], ["Au", "3j", 0.4759, 0.099, 0], ["Au", "3k", 0.1277, 0.3878, 0.5], ["In", "1c", "1/3", "2/3", 0], ["In", "3k", 0.4031, 0.2854, 0.5]]}}, "values": {"formation_energy_eV_per_atom": -0.401, "energy_above_hull_meV_per_atom": 34, "cohesive_energy_eV_per_atom": 3.3, "band_gap_eV": 0.0, "states_at_fermi_level_per_eV_per_atom": 0.4, "unenhanced_sommerfeld_coefficient_mJ_per_K2_per_mol_of_atoms": 0.95, "density_g_per_cm3": 11.82, "volume_Å3_per_atom": 22.07, "magnetic_order": "none", "formation_energy_with_spin_orbit_eV_per_atom": -0.404, "band_gap_with_spin_orbit_eV": 0.0, "states_at_fermi_level_with_spin_orbit_per_eV_per_atom": 0.39, "dimensions_of_bonding": 3, "is_polar": false, "nearest_neighbours_Å": {"Au–In": 2.67, "Au–Au": 2.85, "Sr–Au": 3.39}, "neighbours": {"Sr": "9 Au (3 at 3.39 and 6 at 3.54 Å) and 6 In at 3.63 Å", "Au1": "4 Au (2 at 2.85 and 2 at 2.95 Å), 5 In (2 at 2.88, 2 at 2.92 and 1 at 3.03 Å) and 1 Sr at 3.39 Å", "Au2": "5 In at 2.67 to 3.08 Å, 2 Au at 2.85 Å and 2 Sr at 3.54 Å [2 more Au at 3.38 Å]", "In1": "9 Au (6 at 2.98 and 3 at 3.03 Å)", "In2": "7 Au at 2.67 to 3.08 Å, 2 In at 3.32 Å and 2 Sr at 3.63 Å"}, "lowest_mixture_of_other_formulas": [{"formula": "AuIn", "space_group": "Cmcm", "share_of_atoms": 0.364, "formation_energy_eV_per_atom": -0.28, "structure_is_from": "our own calculations"}, {"formula": "SrAu5In", "space_group": "I-4m2", "share_of_atoms": 0.318, "formation_energy_eV_per_atom": -0.485, "structure_is_from": "the Materials Project"}, {"formula": "SrAu3In3", "space_group": "Pmmn", "share_of_atoms": 0.318, "formation_energy_eV_per_atom": -0.562, "structure_is_from": "the Materials Project"}], "energy_above_that_mixture_meV_per_atom": 34}, "notes_on_the_results": {"notes": ["The relaxed crystal is itself among the listed phases, one from Alexandria.", "No lower state came from starting with parallel spins."]}, "run_times": {"relaxation_and_ground_state": ["The learned potential PET-MAD, first guess at the structure, which DFT may not use (11 atoms): 10 s on 4 vCPUs (AMD EPYC).", "r²SCAN single point, 5 runs (11 atoms): from 13 s (200 k-points, light settings) to 41 s (539 k-points) on 4 vCPUs (AMD EPYC), summing to 2.1 min.", "r²SCAN relaxation, 2 runs (11 atoms, 5 steps): 12 s (200 k-points) and 23 s (539 k-points) on 16 vCPUs (AMD EPYC).", "r²SCAN single point with band energies (11 atoms, 225 k-points, bands at 138 k-points): 21 s on 16 vCPUs (AMD EPYC).", "r²SCAN single point with density of states (11 atoms, 112 k-points, 896-point k-mesh for the density of states): 12 s on 16 vCPUs (AMD EPYC).", "r²SCAN+SOC single point with density of states (11 atoms, 112 k-points, 896-point k-mesh for the density of states): 53 s on 16 vCPUs (AMD EPYC).", "Together these used 41 vCPU-minutes."]}}